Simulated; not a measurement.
{"title": "Dissociative adsorption, on bare Rh(111): Cu(acac)₂ dissociates at its bond to acac", "sort": "dissociative adsorption", "process": "Steps of this sort occur in chemical vapour and atomic layer deposition. These molecules and this surface are one of many combinations that were calculated for comparison, and need not be a working process.", "equation": "Cu(acac)₂ → Cu(acac)* + acac*", "notation": "A star marks what is bound to the surface. acac is acetylacetonato.", "surface": "bare Rh(111)", "molecules": ["Cu(acac)₂, bis(acetylacetonato)copper"], "series": [{"series": "on several surfaces: Cu(acac)₂ dissociates at its bond to acac", "what_changes": "the surface", "here": "bare Rh(111)"}], "method": {"slab": "The slab was cut from the bulk crystal, with 4 atomic layers. The lowest 2 are held at the bulk's places. The cell has r²SCAN+rVV10's own lattice constants. For this record DFT relaxed all but the 32 held atoms of the slab's 64 (Rh₆₄), in a periodic cell of 10.71 by 10.71 Å at 120° (0.99 nm²) that is 25 Å high.", "dft": "Plane-wave PAW DFT in our DFT code, with a cutoff of 540 eV (around which the plane waves fade out), a 3×3 mesh of k-points centred on Γ, Gaussian smearing of 0.2 eV and a dipole correction. Each gas is one molecule in a box, at the same cutoff. Structures were converged on r²SCAN+rVV10's own forces, to 0.03 eV/Å unless a doubt says otherwise, by our optimiser, in which a learned potential only chooses the next point. Each energy is then a single point with a search for lower electronic states, magnetic ones included. That search keeps the metal's magnetic order. The values in rev-vdW-DF2 and RPBE are such single points on r²SCAN+rVV10's structures, and not those methods' own minima or saddles. RPBE has no dispersion term, so can put a state that dispersion binds, as it does a large adsorbed molecule, far too high.", "search": "Paths were searched with the potential PET-MAD (PET-MAD-S 1.6, learned from r²SCAN without spin), with D3(BJ) added. From 4 choices of reacting atoms it relaxed 299 poses with the bonds half made, tried to climb from 39 of them to saddles, and drove the bonds from 52 other starts, and found 56 paths, repeats included. The choices were of these sorts: over one Rh atom; with the molecule's Cu brought to a Rh atom bonded to nine Rh, and its O to a Rh atom bonded to nine Rh. A second learned potential made 162 further searches for saddles and relaxed 200 poses of the adsorbed gas. 6 of the lowest paths were then tried in DFT. The record gives one that runs downhill from the gas if there is one, and otherwise the lowest, preferring those without side reactions. Each saddle has a negative curvature in DFT, and was followed down on both sides. A lower path, or another reaction altogether, may exist. Any barrier between the gas and the path's start wasn't searched for in DFT.", "zero_point_terms": "They are harmonic, from the vibrations of 8 atoms at and around the reacting bonds, with all the others held. Each is for r²SCAN+rVV10's own states, and needn't suit a method whose value is between others. None is given for a value whose free molecule isn't wholly among those atoms."}, "known_errors": ["This sort of step missed our check against measurements. Against 10 barriers from the gas to the dissociation of H₂, CH₄ and NH₃ on elemental metals, derived from experiments, r²SCAN+rVV10 was off by 0.34 eV on average (55% of their mean size), and too low in 9. Of 24 differences over 0.3 eV between those cases, r²SCAN+rVV10 had the right sign in 24, and was off by 0.26 eV (35%) on average. Most of the references are for a rigid face, where ours relaxes. That of H₂ on Ru is on the way in from the gas, where ours is a later saddle. No precursor was checked.", "In 97 random steps of this kind, searched with one potential, a second search with twice the tries found a path more than 0.1 eV lower, or one with no barrier, in 16, where barriers averaged 0.9 eV. Three slower ones hadn't ended, and neither search can find a mechanism that wasn't among its routes.", "On our structures, mostly of non-metals, VASP's single points repeated 133 of r²SCAN+rVV10's barriers to 0.008 eV on average (1% of their mean size), and 159 reaction energies to 0.012 eV (1%). A finer k-mesh moved such values by under 0.01 eV on average (under 1%), and by 0.17 eV at most.", "Energies are electronic ones, extrapolated to no smearing, with no zero-point, thermal or entropy terms and no spin–orbit coupling. They hold for this slab and coverage, and the slab's size wasn't varied for this case."], "doubts": ["Some of these results are doubtful; see the notes after them."], "reacting_bonds": {"site_and_mechanism": "over one Rh atom", "bonds_to_break": ["Cu65–O82", "Cu65–O86"], "pairs_that_the_search_drew_together": ["Cu65–Rh55", "O82–Rh55"]}, "outcome": "One saddle was found on the path.", "values": [{"quantity": "barrier, for a later part of the step", "definition": "The energy of the saddle less that of the path's start.", "eV": {"r²SCAN+rVV10": 0.56, "rev-vdW-DF2": 0.48, "RPBE": 0.18}, "agreement": "The slab's 2 methods with dispersion span 0.08 eV, or 14% of r²SCAN+rVV10's value.", "zero_point_term_to_add_eV": {"r²SCAN+rVV10": -0.01}}, {"quantity": "saddle's energy from the gas, for a later part of the step", "definition": "The energy of the saddle less that of the reactants apart. It's negative where the saddle lies below the gas's level.", "eV": {"r²SCAN+rVV10": -2.8, "rev-vdW-DF2": -2.32, "RPBE": 1.32}, "agreement": "The slab's 2 methods with dispersion agree on the sign, and span 0.48 eV, or 17% of r²SCAN+rVV10's value. RPBE, without dispersion, has the opposite sign to r²SCAN+rVV10."}, {"quantity": "reverse barrier, for a part of the step", "definition": "The energy of the saddle less that of the path's end.", "eV": {"r²SCAN+rVV10": 0.61, "rev-vdW-DF2": 0.64, "RPBE": 0.62}, "agreement": "The slab's 2 methods with dispersion span 0.03 eV, or 5% of r²SCAN+rVV10's value.", "zero_point_term_to_add_eV": {"r²SCAN+rVV10": -0.02}}, {"quantity": "largest rise", "definition": "Each method's own largest rise from one state to a later one, between the reactants and the products, among the states that it calculated. In r²SCAN+rVV10 it's from the path's start to the saddle.", "eV": {"r²SCAN+rVV10": 0.56, "rev-vdW-DF2": 0.48, "RPBE": 1.32}, "agreement": "The slab's 2 methods with dispersion span 0.08 eV, or 14% of r²SCAN+rVV10's value.", "zero_point_term_to_add_eV": {"r²SCAN+rVV10": -0.01}}, {"quantity": "reaction energy", "definition": "The energy of the path's end less that of the reactants apart. It's negative where the step releases energy. The product is the minimum in which this path ends, and may not be the lowest.", "eV": {"r²SCAN+rVV10": -3.41, "rev-vdW-DF2": -2.97, "RPBE": 0.7}, "agreement": "The slab's 2 methods with dispersion agree on the sign, and span 0.44 eV, or 13% of r²SCAN+rVV10's value. RPBE, without dispersion, has the opposite sign to r²SCAN+rVV10."}], "rate_constants": {"about": "log₁₀ of rates in s⁻¹ over one saddle at one site, by harmonic transition-state theory. Each takes its method's energies, and r²SCAN+rVV10's quantum vibrations of the atoms that the zero-point terms cover, with those under 50 cm⁻¹ raised to that. The spread is that of the methods with dispersion. It isn't the whole error, since tunnelling, other paths, anharmonic motion and the other atoms' entropy are left out. None is given where a barrier is too low for the theory, or from a molecule that the method binds by under 3kT. They haven't been checked against measurements, and aren't rates of growth or etching.", "tables": [{"of": "From the path's start over the saddle. The molecule can desorb instead, so this doesn't rank gases by how readily they react. That saddle is only a later part's, and an earlier one may lie higher.", "rates": [{"celsius": 100, "log10_per_second": {"r²SCAN+rVV10": 5.2, "rev-vdW-DF2": 6.4, "RPBE": null}, "spread_in_decades": 1.2}, {"celsius": 200, "log10_per_second": {"r²SCAN+rVV10": 6.8, "rev-vdW-DF2": 7.8, "RPBE": null}, "spread_in_decades": 1.0}, {"celsius": 300, "log10_per_second": {"r²SCAN+rVV10": 7.9, "rev-vdW-DF2": 8.6, "RPBE": null}, "spread_in_decades": 0.7}, {"celsius": 400, "log10_per_second": {"r²SCAN+rVV10": 8.6, "rev-vdW-DF2": 9.3, "RPBE": null}, "spread_in_decades": 0.7}]}, {"of": "Backwards from the path's end over the saddle. That saddle is only a later part's, and an earlier one may lie higher.", "rates": [{"celsius": 100, "log10_per_second": {"r²SCAN+rVV10": 4.5, "rev-vdW-DF2": 4.1, "RPBE": 4.4}, "spread_in_decades": 0.4}, {"celsius": 200, "log10_per_second": {"r²SCAN+rVV10": 6.3, "rev-vdW-DF2": 5.9, "RPBE": 6.1}, "spread_in_decades": 0.4}, {"celsius": 300, "log10_per_second": {"r²SCAN+rVV10": 7.4, "rev-vdW-DF2": 7.1, "RPBE": 7.3}, "spread_in_decades": 0.3}, {"celsius": 400, "log10_per_second": {"r²SCAN+rVV10": 8.2, "rev-vdW-DF2": 7.9, "RPBE": 8.1}, "spread_in_decades": 0.3}]}]}, "notes": ["In rev-vdW-DF2 the atoms' moments differ much from r²SCAN+rVV10's in the surface before the step, the path's start, the saddle and the path's end.", "In RPBE the atoms' moments differ much from r²SCAN+rVV10's in the surface before the step, the path's start, the saddle and the path's end."], "states": {"about": "All of these are r²SCAN+rVV10's, unless a key names another method. An atom's number is its place in the cell, and a bonded neighbour is any atom within about 1.3 times the sum of the covalent radii, which at a saddle can be a mere contact. Energies count from the surface before the step, with any arriving gas far away. An imaginary wavenumber is from DFT's curvature along a direction that the optimiser's model gave, so its size is a lower limit. Stiff vibrations are the harmonic ones above 1300 cm⁻¹, of the atoms around the reacting bonds alone. Atoms' moments are Hirshfeld's. Where a molecule has no bound empty level, its LUMO is a state of its box. A d band's centre is taken from 10 eV below the Fermi level to 5 eV above. The dipole is the whole cell's, and is positive where its positive end is on top.", "in_order": [{"state": "the surface before the step", "is": "a minimum", "bonded_neighbours_Å": {"Rh55": "9 Rh at 2.66 to 2.68"}, "bader_charges_e": {"Rh55": -0.05}, "moments_muB": {"cell": 0.5, "Rh55": -0.46}, "work_function_eV": 5.22, "d_band_centres_from_the_fermi_level_eV": {"Rh55": -1.95}, "cell's_moment_by_method_muB": {"r²SCAN+rVV10": 0.5, "rev-vdW-DF2": 0.0, "RPBE": 0.0}, "dipole_e_Å": 0.01}, {"state": "the arriving gas", "is": "a molecule of CuC₁₀H₁₄O₄", "lengths_Å": {"Cu65–O82": 1.91, "Cu65–O86": 1.91}, "stiff_vibrations_per_cm": [1430, 1560], "bonded_neighbours_Å": {"Cu65": "O72 1.91, O82 1.91, O86 1.91, O68 1.91", "O82": "C81 1.27, Cu65 1.91", "O86": "C84 1.27, Cu65 1.91"}, "bader_charges_e": {"Cu65": 1.21, "O82": -1.18, "O86": -1.18}, "moments_muB": {"molecule": 1.0, "Cu65": 0.62}, "homo_lumo_gap_eV": {"r²SCAN+rVV10": 1.88}}, {"state": "the path's start", "is": "a minimum", "energy_eV": -3.36, "lengths_Å": {"Cu65–O82": 1.89, "Cu65–O86": 4.6, "Cu65–Rh55": 2.75, "O82–Rh55": 2.12}, "bonded_neighbours_Å": {"Rh55": "O82 2.12, 9 Rh at 2.65 to 2.74, Cu65 2.75", "Cu65": "O72 1.87, O82 1.89, O68 2.18, Rh60 2.52, Rh55 2.75", "O82": "C81 1.35, Cu65 1.89, Rh55 2.12", "O86": "C84 1.39, Rh58 2.10, Rh63 2.21"}, "bader_charges_e": {"Rh55": 0.14, "Cu65": 0.8, "O82": -1.14, "O86": -1.02, "sum over the atoms from the gas": -0.88}, "moments_muB": {"cell": 2.86, "Rh55": -0.12, "Cu65": -0.03, "O82": 0.0, "O86": 0.0}, "work_function_eV": 3.79, "dipole_e_Å": 0.79, "other_bonds_since_the_reactants": "Rh54–C81, Rh54–C83, Rh56–O68, Rh57–C69, Rh58–O86, Rh59–C84, Rh60–Cu65 and Rh63–O86 formed"}, {"state": "the saddle", "is": "a saddle", "energy_eV": -2.8, "lengths_Å": {"Cu65–O82": 2.64, "Cu65–O86": 4.04, "Cu65–Rh55": 3.2, "O82–Rh55": 2.07}, "imaginary_wavenumber_per_cm": 52, "bonded_neighbours_Å": {"Rh55": "O82 2.07, 9 Rh at 2.67 to 2.72", "Cu65": "O72 2.06, O68 2.13, Rh60 2.36, Rh59 2.75", "O82": "C81 1.32, Rh55 2.07", "O86": "C84 1.39, Rh58 2.11, Rh63 2.23"}, "bader_charges_e": {"Rh55": 0.21, "Cu65": 0.7, "O82": -1.11, "O86": -1.02, "sum over the atoms from the gas": -0.78}, "moments_muB": {"cell": 2.66, "Rh55": -0.14, "Cu65": -0.05, "O82": 0.0, "O86": 0.0}, "work_function_eV": 3.89, "dipole_e_Å": 0.73, "other_bonds_since_the_reactants": "Rh54–C81, Rh54–C83, Rh57–C69, Rh58–O86, Rh59–Cu65, Rh59–C84, Rh60–Cu65 and Rh63–O86 formed"}, {"state": "the path's end", "is": "a minimum", "energy_eV": -3.41, "lengths_Å": {"Cu65–O82": 4.26, "Cu65–O86": 4.68, "Cu65–Rh55": 4.45, "O82–Rh55": 2.05}, "bonded_neighbours_Å": {"Rh55": "O82 2.05, 9 Rh at 2.67 to 2.71", "Cu65": "O72 2.01, O68 2.02, Rh60 2.47, Rh61 2.52, Rh64 2.61", "O82": "C81 1.31, Rh55 2.05", "O86": "C84 1.38, Rh58 2.11, Rh63 2.24"}, "bader_charges_e": {"Rh55": 0.21, "Cu65": 0.59, "O82": -1.11, "O86": -1.03, "sum over the atoms from the gas": -0.78}, "moments_muB": {"cell": 2.87, "Rh55": -0.14, "Cu65": -0.05, "O82": 0.0, "O86": 0.0}, "work_function_eV": 4.03, "dipole_e_Å": 0.65, "other_bonds_since_the_reactants": "Rh54–C81, Rh54–C83, Rh57–C69, Rh58–O86, Rh59–C84, Rh60–Cu65, Rh61–Cu65, Rh63–O86 and 1 more formed"}]}, "structures": {"about": "Positions in Å of the reacting groups and the atoms that hold them, with the vacuum along +z. The slab is periodic in its plane, so two bonded atoms may be printed a cell apart. The minima and saddles are r²SCAN+rVV10's.", "the path's start": "Rh54 6.71 -0.75 12.75; Rh55 5.35 1.52 12.52; Rh56 4.00 3.85 12.55; Rh57 5.37 6.16 12.65; Rh58 9.44 -0.79 12.49; Rh59 8.05 1.60 12.58; Rh60 6.75 3.88 12.45; Rh61 8.06 6.18 12.47; Rh63 10.72 1.51 12.57; Rh64 9.40 3.89 12.48; Cu65 6.06 3.01 14.72; C66 2.49 5.42 15.54; C67 3.81 5.03 14.93; O68 4.03 3.79 14.77; C69 4.85 6.04 14.80; C70 6.21 5.79 15.19; C71 7.03 6.95 15.67; O72 6.74 4.65 15.33; H73 2.65 5.62 16.61; H74 2.09 6.32 15.08; H75 1.78 4.61 15.42; H76 4.52 7.05 15.04; H77 8.07 6.80 15.38; H78 6.99 6.97 16.77; H79 6.66 7.90 15.29; C80 5.26 -0.93 15.55; C81 6.11 0.02 14.77; O82 5.50 1.21 14.61; C83 7.52 -0.16 14.66; C84 8.54 0.92 14.48; C85 8.69 1.94 15.59; O86 9.79 0.36 14.21; H87 5.21 -0.59 16.59; H88 4.24 -0.91 15.15; H89 5.63 -1.95 15.53; H90 7.91 -1.05 15.14; H91 9.23 1.47 16.42; H92 7.72 2.28 15.97; H93 9.25 2.81 15.26", "the saddle": "Rh54 6.73 -0.77 12.69; Rh55 5.37 1.54 12.57; Rh56 4.01 3.86 12.48; Rh57 5.37 6.15 12.65; Rh58 9.45 -0.80 12.49; Rh59 8.04 1.64 12.67; Rh60 6.69 3.91 12.38; Rh61 8.06 6.18 12.48; Rh63 10.72 1.52 12.58; Rh64 9.38 3.90 12.51; Cu65 7.08 3.31 14.62; C66 3.16 5.02 15.63; C67 4.59 4.84 15.20; O68 5.10 3.71 15.29; C69 5.34 6.05 14.83; C70 6.70 6.12 15.36; C71 7.12 7.44 15.94; O72 7.47 5.15 15.46; H73 3.16 5.30 16.69; H74 2.65 5.81 15.07; H75 2.61 4.08 15.52; H76 4.78 6.97 15.04; H77 8.15 7.40 16.27; H78 6.47 7.68 16.79; H79 6.98 8.24 15.20; C80 5.26 -1.06 15.46; C81 6.13 -0.07 14.75; O82 5.59 1.13 14.59; C83 7.53 -0.29 14.62; C84 8.53 0.82 14.53; C85 8.60 1.75 15.73; O86 9.80 0.34 14.23; H87 5.10 -0.71 16.49; H88 4.28 -1.11 14.97; H89 5.70 -2.06 15.48; H90 7.92 -1.20 15.07; H91 8.98 1.18 16.60; H92 7.59 2.09 16.06; H93 9.27 2.59 15.56", "the path's end": "Rh54 6.71 -0.78 12.67; Rh55 5.36 1.55 12.56; Rh56 4.00 3.87 12.48; Rh57 5.38 6.18 12.69; Rh58 9.44 -0.79 12.49; Rh59 8.03 1.58 12.54; Rh60 6.70 3.86 12.46; Rh61 8.06 6.19 12.47; Rh63 10.71 1.53 12.58; Rh64 9.39 3.89 12.52; Cu65 7.86 4.68 14.47; C66 3.84 4.63 15.71; C67 5.23 5.03 15.30; O68 6.14 4.19 15.42; C69 5.46 6.42 14.90; C70 6.71 7.01 15.41; C71 6.66 8.42 15.91; O72 7.79 6.40 15.52; H73 3.78 4.70 16.80; H74 3.07 5.27 15.26; H75 3.66 3.58 15.43; H76 4.61 7.07 15.07; H77 7.62 8.71 16.33; H78 5.87 8.54 16.66; H79 6.39 9.10 15.09; C80 5.21 -1.02 15.51; C81 6.04 -0.02 14.76; O82 5.47 1.15 14.56; C83 7.44 -0.23 14.61; C84 8.43 0.89 14.46; C85 8.42 1.93 15.55; O86 9.70 0.39 14.22; H87 5.06 -0.66 16.53; H88 4.22 -1.13 15.05; H89 5.68 -2.01 15.54; H90 7.84 -1.13 15.06; H91 8.76 1.47 16.49; H92 7.42 2.33 15.69; H93 9.12 2.74 15.30"}, "notes_on_the_results": {"doubts": ["In r²SCAN+rVV10 this slab is slightly lower with weak magnetic moments, which are probably an artefact of the functional.", "At the path's start Cu65–O86 parted already. No saddle was located for that, and one may lie higher.", "In the saddle the molecule comes within 2.1 Å of its periodic image, so the values are those of a crowded layer."]}, "run_times": ["search for the step's paths with the learned potential PET-MAD and D3(BJ) (93 atoms): 11,889 s on 16 vCPUs (AMD EPYC).", "first guesses at the step's saddles with the learned potential PET-MAD and D3(BJ) (93 atoms): 607 s on 16 vCPUs (AMD EPYC).", "searches for saddles and their ends with a learned potential, and not DFT, 3 runs (93 atoms): 24 to 494 s each on one shared H100.", "turning groups about their bonds, with no energies: 3 s on 4 vCPUs (AMD EPYC).", "relaxations with a learned potential, and not DFT, 2 runs (93 atoms): 40 to 49 s each on one shared H100.", "checks of the proposed structures with the learned potential PET-MAD and D3(BJ) (93 atoms): 382 s on 8 vCPUs (Intel Xeon).", "r²SCAN+rVV10 relaxation in our DFT code, with the learned potential PET-MAD choosing the steps, 2 runs (64 atoms): 102 to 449 s each on 16 vCPUs (AMD EPYC).", "r²SCAN+rVV10 single point in our DFT code, with a search for lower electronic states, 2 runs (64 atoms): 386 to 1,831 s each on 16 vCPUs (AMD EPYC).", "r²SCAN+rVV10 relaxation of a molecule in our DFT code, with the learned potential PET-MAD choosing the steps, 2 runs (29 atoms): 71 to 670 s each on 16 vCPUs (AMD EPYC).", "r²SCAN+rVV10 single point of a molecule in our DFT code, with a search for lower electronic states (29 atoms): 47 s on 16 vCPUs (AMD EPYC).", "r²SCAN+rVV10 search for saddles and their ends in our DFT code, with the learned potential PET-MAD choosing the steps (93 atoms): 7,006 s on 32 vCPUs (Intel Xeon).", "r²SCAN+rVV10 single point in our DFT code, with a search for lower electronic states, 7 runs (93 atoms): 280 to 1,882 s each on 32 vCPUs (AMD EPYC, AMD EPYC 9755, Intel Xeon).", "r²SCAN+rVV10 relaxation in our DFT code, with the learned potential PET-MAD choosing the steps, 4 runs (93 atoms): 395 to 1,160 s each on 32 vCPUs (AMD EPYC, Intel Xeon).", "search for the lowest product with the learned potential PET-MAD and D3(BJ) (93 atoms): 433 s on 16 vCPUs (AMD EPYC).", "rev-vdW-DF2 single point of a molecule in our DFT code, with a search for lower electronic states (29 atoms): 40 s on 16 vCPUs (AMD EPYC).", "RPBE single point of a molecule in our DFT code, with a search for lower electronic states (29 atoms): 27 s on 16 vCPUs (AMD EPYC).", "rev-vdW-DF2 single point in our DFT code, with a search for lower electronic states (64 atoms): 601 s on 16 vCPUs (Intel Xeon).", "RPBE single point in our DFT code, with a search for lower electronic states (64 atoms): 376 s on 16 vCPUs (Intel Xeon).", "rev-vdW-DF2 single points on 3 structures in our DFT code, with a search for lower electronic states (93 atoms): 585 s on 32 vCPUs (AMD EPYC).", "RPBE single points on 3 structures in our DFT code, with a search for lower electronic states (93 atoms): 449 s on 32 vCPUs (AMD EPYC).", "r²SCAN+rVV10 force constants by finite differences in our DFT code, 3 runs (93 atoms): 2,757 to 5,309 s each on 32 vCPUs (AMD EPYC, Intel Xeon).", "r²SCAN+rVV10 force constants by finite differences in our DFT code, 2 runs (29 to 64 atoms): 516 to 1,407 s each on 16 vCPUs (AMD EPYC, Intel Xeon)."]}